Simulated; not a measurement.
{"material": "perovskite CaZrO₃, as a (001) film at +3% biaxial strain", "wanted": "its permittivity, soft modes and gap, as a capacitor's dielectric", "series": ["perovskite CaMO₃, as a (001) film at +3% biaxial strain: M changes", "perovskite AZrO₃, as a (001) film at +3% biaxial strain: A changes", "perovskite CaZrO₃, as a (001) film under biaxial strain: the strain changes"], "method": "Plane-wave PAW DFT in VASP 6.6.1 (a patched build, r10 and r13), at 0 K and without spin, in a neutral periodic cell, Ca₄Zr₄O₁₂. It has a cutoff of 600 eV, mostly the GW potentials, a correction for Pulay stress, and 16 k-points, moved a quarter of a step off Γ. The learned potential PET-MAD searched for distortions from 34 shaken starts, in 2 orientations, and PBEsol relaxed its lowest 2 minima and went on from the lowest. Each functional relaxed the atoms and the lattice itself, and went on downhill wherever a vibration at Γ was unstable, alone or with a strain, whose stiffness was taken from the learned potential. So only distortions with this cell's period were tried. The film is a bulk cell with no surfaces, which can stretch and shear out of its plane. Its strain is counted from the stress-free cell's lattice in the same functional, made cubic at its own volume, and is positive in tension. Force constants are by central differences: along all 57 directions in PBEsol, and along the soft and polar ones (9 in r²SCAN+rVV10 and 11 in the LDA) in the others, with PBEsol's between the rest. Optical permittivities and Born charges are by perturbation theory, which VASP doesn't have for meta-GGAs. So each permittivity that is labelled r²SCAN+rVV10 has that functional's structure and forces, but PBEsol's optical part and Born charges on that structure. For fields of 1 MV/cm, the atoms are relaxed at fixed strain under the field's forces on their zero-field Born charges, with the symmetry that the field leaves. Gaps are on a finer mesh through Γ. A hybrid's is for the r²SCAN+rVV10 structure, as PBEsol's gap there plus the hybrid's change from it on a coarse mesh. The dielectric-dependent hybrid is PBE0 with its share of exact exchange set to 1 over PBEsol's mean optical permittivity there. In the LDA the force constants and the relaxations in a field have a real-space grid twice as fine as the structure's, since the force on Zr is sensitive to it.", "definitions": "Permittivities are relative and at fixed strain, for one domain with classical ions at 0 K, and have no part from moving walls, hopping defects or carriers. a, b and c are the conventional axes of the ideal perovskite structure, as this cell deforms them. Where it shears them, values along a, b and c are along the three perpendicular directions that lie nearest to them. A mean is a third of the trace. A numerical range is for every force constant being 0.1 eV/Å² stiffer or softer, and a permittivity is given as over a value where a direction that carries a dipole is too flat to resolve. The permittivity between two fields is the change in electric displacement over the change in field, each applied to the relaxed cell. An axis's soft mode is the lowest transverse vibration that gives at least a tenth of the ions' permittivity along it, or else the one that gives most. Where several give about a tenth, a slight change in the forces can change which that is. Even with no strain, a film's plane can split equal vibrations, and so their share. A negative frequency is an imaginary one. A polar distortion is one that allows a polarisation which the ions on their ideal sites wouldn't, and may be only a dopant's off-centring. Shifts are from the nearest ideal sites, less the anions' mean shift. Their polarisation has no part from the electrons, and includes that of the atoms that move around a dopant or vacancy, which isn't ferroelectricity. Space groups hold within 0.012 Å, and coordinations are Hoppe's effective ones. A cell's framework is the bonds of the cations on Zr's sites, up to 1.3 times each one's mean length. The cell counts as its phase while it keeps most of the ideal framework's bonds, gains few others, and keeps roughly its shape, so it may be tilted, distorted, or rebuilt around a dopant.", "known_errors": ["Against measurements, where the first method is judged by marks that were set beforehand. In these checks alone, a cell with any polar distortion counts as having a 1/ε of 0, since none of the measured crystals is ferroelectric.", "1/ε of zirconates, hafnates, scandates and like perovskites at room temperature, in r²SCAN+rVV10, PBEsol and the LDA: 22 values are off by a mean 10%, 13% and 11%, or with signs −2.5%, −8% and −2.3% (mark 20%). That passes.", "1/ε between undoped oxides or their axes, in r²SCAN+rVV10, PBEsol and the LDA: 20 changes are off by 23%, 24% and 26% of their mean size (mark 50%); the sign is right in 20, 20 and 20 of 20 (mark 80%). That passes. Scored again afterwards, with each polar cell's own permittivity: 20 changes are off by 24%, 26% and 26% of their mean size; the sign is right in 20, 19 and 20 of 20.", "Anatase's soft mode under strain, with no measurement on strained rutile, in r²SCAN+rVV10, PBEsol and the LDA: 3 changes are off by 113%, 121% and 62% of their mean size (mark 50%); the sign is right in 3, 3 and 3 of 3 (mark 100%). That misses.", "The permittivity in a field has no check against measurements for such oxides.", "Undoped oxides' soft modes at room temperature, in r²SCAN+rVV10, PBEsol and the LDA: 11 values are off by a mean 17%, 27% and 15%, or with signs −14%, −27% and −9% (mark 15%). That misses.", "Lattice constants from rutile to RuO₂, IrO₂ and SnO₂, in r²SCAN+rVV10, PBEsol and the LDA: 6 changes are off by 10%, 17% and 16% of their mean size (mark 20%); the sign is right in 6, 6 and 6 of 6 (mark 100%). That passes.", "Undoped oxides' lattice constants at room temperature, in r²SCAN+rVV10, PBEsol and the LDA: 12 values are off by a mean 0.2%, 0.3% and 1.2%, or with signs −0.2%, −0.3% and −1.2% (mark 0.5%). That passes.", "Undoped oxides' optical permittivity, which for the first method is PBEsol's on its structure, in r²SCAN+rVV10, PBEsol and the LDA: 7 values are off by a mean 15%, 16% and 15%, or with signs 15%, 16% and 15% (mark 10%). That misses.", "Undoped oxides' gaps, mostly optical ones, in HSE06, the dielectric-dependent hybrid, r²SCAN+rVV10, PBEsol and the LDA: 18 values are off by a mean 8%, 6%, 29%, 42% and 40%, or with signs −2.6%, 3.0%, −29%, −42% and −40% (mark 10%); 11 changes are off by 38%, 20%, 38%, 48% and 43% of their mean size (mark 50%); the sign is right in 10, 11, 10, 9 and 10 of 11 (mark 80%). That passes.", "A ferroelectric cell's permittivity is that of one frozen domain. So a dopant or strain that makes it more polar can lower it here, and yet raise it at room temperature, by bringing the Curie point nearer. No such permittivity has a check against measurements.", "A finer k-mesh moved a soft mode's force constant by up to 0.1 eV/Å² in rutile, anatase and SrTiO₃, which is about 3% of a permittivity of 100, and 30% of one of 1,000. Equivalent axes can differ by as much. Four cases were repeated whole on finer meshes, which moved their gaps by under 1%.", "In the first 63 repeats in Quantum ESPRESSO, with other potentials, PBEsol's 1/ε differed by a median 3%. Soft crystals differed more: KTaO₃'s permittivity was about 330 here and 2,500 there, and BaO's 109 and 75.", "The learned potential slightly favours polar forms. Of the first 135 cells that were searched again from another seed, two ended lower, by 1 and 4 meV per formula unit. "], "static_permittivity_normal_to_the_film": {"r²SCAN+rVV10": 21.1, "PBEsol": 21.9, "LDA": 19.9}, "static_permittivity_along_a_b_c": {"r²SCAN+rVV10": [25.9, 25.9, 21.1], "PBEsol": [27.0, 27.0, 21.9], "LDA": [24.0, 24.0, 19.9]}, "mean_static_permittivity": {"r²SCAN+rVV10": 24.3, "PBEsol": 25.3, "LDA": 22.6}, "principal_static_permittivities": {"r²SCAN+rVV10": [21.0, 24.8, 27.1], "PBEsol": [21.9, 25.1, 28.9], "LDA": [19.9, 22.7, 25.2]}, "optical_permittivity_along_a_b_c": {"PBEsol on the r²SCAN+rVV10 structure": [4.54, 4.54, 4.52], "PBEsol": [4.53, 4.53, 4.51], "LDA": [4.54, 4.54, 4.52]}, "normal to the film": {"static_permittivity's_numerical_range": {"r²SCAN+rVV10": [20.8, 21.3], "PBEsol": [21.6, 22.2], "LDA": [19.7, 20.2]}, "permittivity_between_fields_of_±1_MV_per_cm": {"r²SCAN+rVV10": 21.0, "PBEsol": 21.9, "LDA": 19.9}, "polarisation_gained_in_each_field_uC_per_cm2": {"r²SCAN+rVV10": [1.76, 1.79], "PBEsol": [1.85, 1.86], "LDA": [1.67, 1.69]}, "energy_stored_in_each_field_J_per_cm3": {"r²SCAN+rVV10": [0.88, 0.89], "PBEsol": [0.93, 0.93], "LDA": [0.83, 0.84]}}, "soft_mode_along_a_b_c_per_cm": {"r²SCAN+rVV10": [193, 193, 252], "PBEsol": [179, 179, 246], "LDA": [247, 247, 257]}, "its_share_of_the_ions'_permittivity": {"r²SCAN+rVV10": [0.13, 0.13, 0.3], "PBEsol": [0.12, 0.12, 0.33], "LDA": [0.15, 0.15, 0.28]}, "the_cell's_lowest_and_highest_optical_vibration_per_cm": {"PBEsol": [97, 741]}, "gap_eV": {"r²SCAN+rVV10": 4.82, "PBEsol": 4.31, "LDA": 4.33, "HSE06": 5.93, "dielectric-dependent hybrid": 6.41}, "dielectric-dependent_hybrid's_share_of_exact_exchange": 0.221, "space_group": {"r²SCAN+rVV10": "Cc, with a polar distortion", "PBEsol": "Cc, with a polar distortion", "LDA": "Cc, with a polar distortion"}, "a_b_c_A": {"r²SCAN+rVV10": [4.119, 4.119, 3.97], "PBEsol": [4.111, 4.111, 3.962], "LDA": [4.073, 4.073, 3.927]}, "angles_deg": {"r²SCAN+rVV10": [88.5, 91.5, 90.0], "PBEsol": [88.4, 91.6, 90.0], "LDA": [88.4, 91.6, 90.0]}, "volume_per_formula_unit_A3": {"r²SCAN+rVV10": 67.33, "PBEsol": 66.9, "LDA": 65.09}, "mean_polar_shift_of_Zr_along_a_b_c_A": {"r²SCAN+rVV10": [-0.138, 0.138, 0.093], "PBEsol": [-0.142, 0.142, 0.094], "LDA": [-0.14, 0.14, 0.096]}, "polarisation_of_the_ions'_shifts_by_formal_charges_uC_per_cm2": {"r²SCAN+rVV10": 46.8, "PBEsol": 48.7, "LDA": 50.1}, "mean_angle_at_the_anions_that_join_octahedra_deg": {"r²SCAN+rVV10": 147.1, "PBEsol": 147.0, "LDA": 146.2}, "as_a_film": {"normal_along_a_b_c": [0.01, -0.01, 1.0], "mean_stress_in_the_plane_GPa": {"r²SCAN+rVV10": 5.9, "PBEsol": 5.6, "LDA": 5.9}, "energy_over_the_stress-free_cell_meV_per_formula_unit": {"r²SCAN+rVV10": 140.7, "PBEsol": 108.7, "LDA": 122.3}}, "what_explains_them_in_r²SCAN+rVV10": {"by_element": {"Ca": {"mean_bond_A": 2.413, "shortest_bond_A": 2.343, "coordination": 5.9, "largest_shift_A": 0.56, "mean_PBEsol_born_charge_along_a_b_c_e": [2.44, 2.44, 2.4]}, "Zr": {"mean_bond_A": 2.107, "shortest_bond_A": 2.049, "coordination": 5.8, "largest_shift_A": 0.22, "mean_PBEsol_born_charge_along_a_b_c_e": [5.54, 5.54, 5.68]}, "O": {"largest_shift_A": 0.6, "mean_PBEsol_born_charge_along_a_b_c_e": [-2.66, -2.66, -2.69]}}, "framework's_bonds": {"ideal": 24, "lost": 0, "new": 0}, "valence_edge": {"over_the_mean_potential_at_the_oxygen_cores_eV": 121.42, "elements'_shares": {"O": 0.96}}, "conduction_edge": {"over_the_mean_potential_at_the_oxygen_cores_eV": 126.24, "elements'_shares": {"Zr": 0.69, "Ca": 0.17, "O": 0.13}}}, "changes": {"from": "perovskite CaZrO₃, as a (001) film at 0% biaxial strain", "1000 over the static permittivity normal to the film": {"r²SCAN+rVV10": 13.3, "PBEsol": 13.9, "LDA": 14.7, "methods_agree_on_the_sign": "yes"}, "1000 over the mean static permittivity": {"r²SCAN+rVV10": 13.5, "PBEsol": 14.8, "LDA": 16.7, "methods_agree_on_the_sign": "yes"}, "the permittivity between fields of ±1 MV/cm normal to the film": {"r²SCAN+rVV10": -8.3, "PBEsol": -9.7, "LDA": -8.3, "methods_agree_on_the_sign": "yes"}, "the gap, in eV": {"r²SCAN+rVV10": 0.24, "PBEsol": 0.29, "LDA": 0.29, "HSE06": 0.25, "dielectric-dependent hybrid": 0.32, "methods_agree_on_the_sign": "yes"}}, "r²SCAN+rVV10_structure": {"cell_A": [[4.018, 0.102, 3.968], [-4.221, 0.102, 3.968], [0.0, -8.239, 0.0]], "fractional_positions": {"Ca": "0.9995 0.0575 0.4733; 0.0018 0.0552 0.9710; 0.5018 0.5552 0.4710; 0.4995 0.5575 0.9733", "Zr": "0.9966 0.5060 0.7437; 0.9951 0.5076 0.2453; 0.4951 0.0076 0.7453; 0.4966 0.0060 0.2437", "O": "0.0960 0.4763 0.5047; 0.9034 0.4705 0.0033; 0.2909 0.2815 0.8099; 0.4034 0.9705 0.5033; 0.1902 0.1837 0.2164; 0.5960 0.9763 0.0047; 0.2123 0.7818 0.8171; 0.3141 0.6799 0.2153; 0.8141 0.1799 0.7153; 0.6902 0.6837 0.7164; 0.7123 0.2818 0.3171; 0.7909 0.7815 0.3099"}}, "run_times": ["a search with the learned potential PET-MAD, 2 runs (20 atoms): 64 to 69 s each on 16 vCPUs (AMD EPYC, Intel Xeon).", "PBEsol relaxation in VASP, 5 runs (20 atoms): 86 to 174 s each on 16 vCPUs (AMD EPYC, Intel Xeon).", "PBEsol forces on displaced atoms in VASP, 6 runs (20 atoms): 560 to 1,102 s each on 16 vCPUs (AMD EPYC).", "r²SCAN+rVV10 relaxation in VASP, 2 runs (20 atoms): 686 to 959 s each on 16 vCPUs (AMD EPYC).", "PBEsol permittivity and Born charges by perturbation theory in VASP, 3 runs (20 atoms): 559 to 764 s each on 16 vCPUs (AMD EPYC).", "r²SCAN+rVV10 forces on displaced atoms in VASP, 6 runs (20 atoms): 500 to 898 s each on 16 vCPUs (AMD EPYC).", "r²SCAN+rVV10 relaxation under constant forces in VASP, 2 runs (20 atoms): 676 to 814 s each on 16 vCPUs (AMD EPYC, Intel Xeon).", "r²SCAN+rVV10 levels on a fine mesh in VASP (20 atoms): 391 s on 16 vCPUs (Intel Xeon).", "PBEsol relaxation under constant forces in VASP, 2 runs (20 atoms): 146 to 155 s each on 16 vCPUs (AMD EPYC).", "PBEsol levels on a fine mesh in VASP, 3 runs (20 atoms): 126 to 213 s each on 16 vCPUs (AMD EPYC).", "LDA relaxation in VASP, 2 runs (20 atoms): 154 s each on 16 vCPUs (AMD EPYC).", "LDA forces on displaced atoms in VASP, 7 runs (20 atoms): 96 to 1,056 s each on 16 vCPUs (AMD EPYC, Intel Xeon).", "LDA permittivity and Born charges by perturbation theory in VASP (20 atoms): 608 s on 16 vCPUs (AMD EPYC).", "LDA relaxation under constant forces in VASP, 2 runs (20 atoms): 237 to 264 s each on 16 vCPUs (AMD EPYC).", "LDA levels on a fine mesh in VASP (20 atoms): 143 s on 16 vCPUs (Intel Xeon).", "HSE06 single point in VASP, 2 runs (20 atoms): 289 to 498 s each on 32 vCPUs (AMD EPYC).", "dielectric-dependent hybrid single point in VASP (20 atoms): 452 s on 32 vCPUs (AMD EPYC)."]}